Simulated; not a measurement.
{"material": "amorphous Mg₀.₈Si₀.₂O₁.₂ on Si", "family": "amorphous insulators on silicon, germanium and other cubic channels", "design": {"channel": "Si", "host": "Mg", "guest": "Si", "share": 0.2, "nitrogen": 0}, "what": "one periodic stack of amorphous Mg₀.₈Si₀.₂O₁.₂ and Si(001), with two interfaces", "formula": "Mg52O94Si101", "method": "A stack is periodic, with two abrupt interfaces on Si(001), and has no native oxide, interlayer, hydrogen or fixed charge. The insulator has just enough extra anions to take the electrons of the faces' cut bonds. The insulator was melted and quenched between the faces by the learned potential PET-MAD, with every mass set to 25 u, under restraints that keep the channel whole, its back bonds free of anions, the anions apart and the film unpolarised. Then r²SCAN relaxed it for up to about eight steps at one k-point, with the channel's inner planes held, and lined up the two sides by the potentials at their atoms. The insulator's edges are medians over 6 cells of the glass alone, which PET-MAD quenched and r²SCAN relaxed. They are from PBE0 with 1/ε∞ of exact exchange, in one snapshot of PET-MAD's zero-point and 300 K vibrations. The channel's edges are HSE06's at r²SCAN's lattice, with the valence edge raised as spin–orbit coupling raises r²SCAN's. The code is our DFT code, but for the channel's lattice and spin–orbit shift and the glass's ε∞, which are VASP's.", "check_against_measurements": {"summary": "This method failed its check, against internal photoemission from one group on 12 channels and photoemission from seven groups on silicon. Between channels, a change in the insulator's conduction edge over the channel's valence edge was 0.68 eV off (root mean square), where 0.5 was allowed and predicting no change gives 0.70. A change of insulator was 0.69 eV off for electrons, against 0.64, and 0.87 for holes, against 0.92. Without silica, both were about twice as far off as predicting no change. Against internal photoemission, the conduction edges of insulators other than silica lay 0.5 eV too low on silicon, on average, and 0.5 eV too high on germanium. Barriers for holes were 0.7 eV too high on average, and Al₂O₃'s and HfO₂'s on silicon 0.9 to 2.3 eV too high. Nine of the alloy channels weren't compared, SiGe among them. The channel's gap, which the barrier for electrons subtracts, is unchecked, as are the density, the permittivity and the bonds.", "properties": {}}, "caveats": ["The potential feels no long-range field, and it sets where the ions near the interface end up, and so the interface's dipole. Melting eight pairs again in r²SCAN moved their mean barriers by up to 0.7 eV, and the standard errors leave that out.", "A stack has a gap if r²SCAN gives it over 0.3 eV at its one k-point. The others are averaged in, and the mean is unsound if they are the majority.", "By our own rule, a cell is partly crystallised if its cations' strongest Bragg peak is over half a perfect crystal's. Glassy ones have 0.15 to 0.4 of it, and some lie between.", "The hybrid's gaps of these glasses can miss those of real films by about 2 eV either way. Silica's is 9.9 eV against a measured 8.9 (Afanas'ev and Stesmans, 2000)."], "against_photoemission": "This very pair wasn't compared. In the check's MgO on Si, the insulator's conduction edge over the channel's valence edge is 0.80 eV below one group's measured value, and the barrier for holes is 0.31 eV above what follows from that group's gap of the insulator. This design may miss by another amount.", "this_stack": {"electron_barrier_ev": 1.343, "hole_barrier_ev": 4.153, "r2scan_gap_at_one_k_point_ev": 0.929}, "mean_of_all_stacks": {"electron_barrier_ev": 1.519, "hole_barrier_ev": 3.977, "percent_with_a_gap": 100.0}, "partly_crystallised": false, "strongest_bragg_peak_of_the_cations": 0.152, "mean_atom_of_the_channel_faces": {"bonds_to_insulator_anions": 2.0, "bonds_to_insulator_cations": 0.188, "bonds_along_the_face": 0.0, "share_with_under_four_bonds": 0.0}, "largest_force_left_ev_angstrom": 0.042, "quench_ps": 14.7, "structure_from_learned_potential": {"lattice_angstrom": [[10.88, 0.0, 0.0], [0.0, 10.88, 0.0], [0.0, 0.0, 31.777]], "sites_fractional": [["Si", 0.9862, 0.9748, 0.4271], ["Si", 0.2658, 0.2719, 0.4316], ["Si", 0.0353, 0.5212, 0.4306], ["Si", 0.2499, 0.7213, 0.4318], ["Si", 0.5199, 0.0418, 0.4348], ["Si", 0.7509, 0.2195, 0.4287], ["Si", 0.4785, 0.4745, 0.4314], ["Si", 0.7823, 0.7677, 0.4359], ["Si", 0.1269, 0.374, 0.3862], ["Si", 0.3786, 0.1332, 0.3873], ["Si", 0.1372, 0.8688, 0.3887], ["Si", 0.3806, 0.6163, 0.3853], ["Si", 0.6329, 0.3708, 0.3902], ["Si", 0.8767, 0.111, 0.3824], ["Si", 0.6243, 0.8755, 0.3943], ["Si", 0.8806, 0.6251, 0.3897], ["Si", 0.9995, 0.2486, 0.3432], ["Si", 0.2535, 0.0018, 0.3448], ["Si", 0.0044, 0.7496, 0.3443], ["Si", 0.25, 0.4987, 0.3421], ["Si", 0.5038, 0.2548, 0.3435], ["Si", 0.7428, 0.9916, 0.3431], ["Si", 0.5038, 0.7525, 0.3457], ["Si", 0.7519, 0.501, 0.3457], ["Si", 0.125, 0.125, 0.2996], ["Si", 0.375, 0.375, 0.2996], ["Si", 0.125, 0.625, 0.2996], ["Si", 0.375, 0.875, 0.2996], ["Si", 0.625, 0.125, 0.2996], ["Si", 0.875, 0.375, 0.2996], ["Si", 0.625, 0.625, 0.2996], ["Si", 0.875, 0.875, 0.2996], ["Si", 0.0, 0.0, 0.2568], ["Si", 0.25, 0.25, 0.2568], ["Si", 0.0, 0.5, 0.2568], ["Si", 0.25, 0.75, 0.2568], ["Si", 0.5, 0.0, 0.2568], ["Si", 0.75, 0.25, 0.2568], ["Si", 0.5, 0.5, 0.2568], ["Si", 0.75, 0.75, 0.2568], ["Si", 0.125, 0.375, 0.214], ["Si", 0.375, 0.125, 0.214], ["Si", 0.125, 0.875, 0.214], ["Si", 0.375, 0.625, 0.214], ["Si", 0.625, 0.375, 0.214], ["Si", 0.875, 0.125, 0.214], ["Si", 0.625, 0.875, 0.214], ["Si", 0.875, 0.625, 0.214], ["Si", 0.0, 0.25, 0.1712], ["Si", 0.25, 0.0, 0.1712], ["Si", 0.0, 0.75, 0.1712], ["Si", 0.25, 0.5, 0.1712], ["Si", 0.5, 0.25, 0.1712], ["Si", 0.75, 0.0, 0.1712], ["Si", 0.5, 0.75, 0.1712], ["Si", 0.75, 0.5, 0.1712], ["Si", 0.125, 0.125, 0.1284], ["Si", 0.375, 0.375, 0.1284], ["Si", 0.125, 0.625, 0.1284], ["Si", 0.375, 0.875, 0.1284], ["Si", 0.625, 0.125, 0.1284], ["Si", 0.875, 0.375, 0.1284], ["Si", 0.625, 0.625, 0.1284], ["Si", 0.875, 0.875, 0.1284], ["Si", 0.0044, 0.9954, 0.0856], ["Si", 0.2451, 0.2561, 0.0859], ["Si", 0.9993, 0.5029, 0.0848], ["Si", 0.2486, 0.7502, 0.0837], ["Si", 0.496, 0.0046, 0.0852], ["Si", 0.7458, 0.2541, 0.0864], ["Si", 0.4986, 0.5001, 0.0857], ["Si", 0.7437, 0.7565, 0.0878], ["Si", 0.1267, 0.3836, 0.0404], ["Si", 0.3716, 0.1341, 0.0433], ["Si", 0.1228, 0.8675, 0.038], ["Si", 0.3778, 0.6267, 0.0421], ["Si", 0.6203, 0.3739, 0.042], ["Si", 0.8752, 0.1283, 0.0481], ["Si", 0.622, 0.8806, 0.0436], ["Si", 0.8651, 0.6298, 0.0466], ["Si", 0.0108, 0.2341, 0.0049], ["Si", 0.23, 0.027, 0.002], ["Si", 0.9583, 0.765, 0.9992], ["Si", 0.2753, 0.4872, 0.9974], ["Si", 0.4794, 0.27, 0.9983], ["Si", 0.7671, 0.9944, 0.0053], ["Si", 0.5192, 0.7384, 0.0006], ["Si", 0.7241, 0.5245, 0.0038], ["Si", 0.1016, 0.4564, 0.7821], ["O", 0.6153, 0.251, 0.6518], ["O", 0.485, 0.016, 0.7918], ["Si", 0.022, 0.3431, 0.6007], ["Si", 0.5618, 0.6258, 0.5937], ["Mg", 0.3209, 0.1333, 0.5148], ["O", 0.2065, 0.7304, 0.6067], ["O", 0.2494, 0.1337, 0.8187], ["O", 0.2206, 0.0098, 0.6312], ["O", 0.1189, 0.439, 0.6217], ["O", 0.638, 0.1311, 0.4474], ["O", 0.3715, 0.3741, 0.445], ["Mg", 0.2515, 0.5512, 0.5965], ["Mg", 0.5419, 0.1718, 0.5926], ["O", 0.3903, 0.39, 0.9831], ["Si", 0.0653, 0.8576, 0.8808], ["Mg", 0.182, 0.3841, 0.6771], ["O", 0.4575, 0.8047, 0.9604], ["O", 0.2275, 0.979, 0.5341], ["O", 0.591, 0.7559, 0.7543], ["O", 0.5099, 0.5364, 0.477], ["Si", 0.5671, 0.8882, 0.5897], ["Mg", 0.4035, 0.1158, 0.9156], ["O", 0.1124, 0.1223, 0.9955], ["Mg", 0.2753, 0.8977, 0.5872], ["Si", 0.0582, 0.5054, 0.5259], ["O", 0.0181, 0.4613, 0.478], ["O", 0.7863, 0.4805, 0.9597], ["O", 0.2744, 0.5352, 0.672], ["Mg", 0.7996, 0.7528, 0.5426], ["O", 0.0014, 0.9506, 0.9142], ["O", 0.1666, 0.7691, 0.9032], ["O", 0.7069, 0.8899, 0.5701], ["O", 0.4466, 0.8774, 0.5602], ["O", 0.7545, 0.5251, 0.71], ["Mg", 0.0277, 0.7317, 0.5929], ["Mg", 0.2522, 0.1803, 0.6075], ["O", 0.1471, 0.9496, 0.8482], ["O", 0.4914, 0.6346, 0.8974], ["O", 0.9627, 0.9001, 0.5749], ["O", 0.9661, 0.7819, 0.8531], ["O", 0.8587, 0.6837, 0.6133], ["Mg", 0.0163, 0.2169, 0.4858], ["Mg", 0.6661, 0.1644, 0.9138], ["Mg", 0.5489, 0.811, 0.902], ["O", 0.2638, 0.0176, 0.9513], ["Si", 0.7229, 0.1523, 0.7537], ["Mg", 0.7917, 0.64, 0.9284], ["Mg", 0.3663, 0.586, 0.5135], ["O", 0.7045, 0.1776, 0.5695], ["O", 0.1167, 0.6083, 0.7818], ["Si", 0.573, 0.5602, 0.864], ["O", 0.441, 0.3069, 0.7948], ["Si", 0.066, 0.8807, 0.707], ["O", 0.0638, 0.1759, 0.8744], ["O", 0.5845, 0.1772, 0.7352], ["O", 0.6417, 0.5424, 0.6275], ["O", 0.7319, 0.8181, 0.6819], ["O", 0.5286, 0.1693, 0.8703], ["Mg", 0.2481, 0.0844, 0.6859], ["Mg", 0.8581, 0.1531, 0.8457], ["O", 0.8652, 0.8833, 0.9899], ["O", 0.9726, 0.2517, 0.9559], ["Mg", 0.9856, 0.7292, 0.7923], ["O", 0.4389, 0.0254, 0.4776], ["Mg", 0.779, 0.2221, 0.6231], ["O", 0.5555, 0.7609, 0.6195], ["O", 0.8343, 0.2339, 0.7349], ["O", 0.146, 0.3784, 0.7397], ["Mg", 0.7969, 0.267, 0.5268], ["Mg", 0.83, 0.4039, 0.7489], ["O", 0.7344, 0.0578, 0.961], ["Mg", 0.6229, 0.299, 0.8325], ["O", 0.9632, 0.688, 0.9553], ["O", 0.3744, 0.7934, 0.8006], ["Si", 0.4789, 0.065, 0.7446], ["O", 0.8859, 0.8745, 0.4465], ["O", 0.5217, 0.421, 0.8691], ["O", 0.0683, 0.2062, 0.6135], ["O", 0.5404, 0.611, 0.8145], ["O", 0.9536, 0.4385, 0.7916], ["O", 0.1353, 0.6281, 0.4426], ["O", 0.1839, 0.3877, 0.8182], ["O", 0.4167, 0.9431, 0.8866], ["Mg", 0.6739, 0.0215, 0.6714], ["O", 0.0003, 0.471, 0.8915], ["Mg", 0.8432, 0.8609, 0.6305], ["Mg", 0.3894, 0.4526, 0.9175], ["Mg", 0.8167, 0.0366, 0.5668], ["O", 0.3625, 0.5583, 0.7525], ["O", 0.043, 0.0423, 0.4672], ["Mg", 0.3882, 0.2734, 0.8496], ["O", 0.753, 0.7088, 0.4818], ["O", 0.8345, 0.0491, 0.6369], ["O", 0.4915, 0.4372, 0.7035], ["O", 0.8417, 0.2601, 0.4662], ["O", 0.6287, 0.6361, 0.9871], ["Mg", 0.8446, 0.455, 0.842], ["Mg", 0.6464, 0.4221, 0.6711], ["O", 0.2073, 0.2283, 0.4765], ["O", 0.0268, 0.3723, 0.5497], ["O", 0.8814, 0.3706, 0.6175], ["O", 0.9717, 0.8574, 0.7465], ["Mg", 0.6075, 0.0277, 0.8388], ["O", 0.7245, 0.577, 0.8694], ["Mg", 0.8199, 0.9409, 0.9217], ["O", 0.2951, 0.2496, 0.6636], ["O", 0.7145, 0.159, 0.8043], ["Mg", 0.7646, 0.6451, 0.6628], ["O", 0.3197, 0.7392, 0.4775], ["O", 0.203, 0.5336, 0.5349], ["Mg", 0.031, 0.0264, 0.6276], ["O", 0.4249, 0.6902, 0.6878], ["O", 0.7677, 0.0172, 0.7381], ["Mg", 0.882, 0.3706, 0.9237], ["O", 0.3527, 0.137, 0.733], ["O", 0.9365, 0.1359, 0.5359], ["Mg", 0.5522, 0.8042, 0.6922], ["Mg", 0.2758, 0.2671, 0.7731], ["Mg", 0.0779, 0.1068, 0.9315], ["O", 0.0094, 0.8547, 0.661], ["O", 0.3821, 0.1948, 0.5679], ["Mg", 0.2621, 0.701, 0.7636], ["Mg", 0.7735, 0.7656, 0.8486], ["Mg", 0.9504, 0.0786, 0.7445], ["O", 0.521, 0.2022, 0.9557], ["O", 0.755, 0.0387, 0.8762], ["Mg", 0.812, 0.5191, 0.5824], ["O", 0.296, 0.2997, 0.9002], ["Si", 0.3924, 0.552, 0.7026], ["O", 0.6915, 0.4321, 0.7909], ["O", 0.0888, 0.0319, 0.7094], ["O", 0.5587, 0.0036, 0.6218], ["Mg", 0.3638, 0.8888, 0.5055], ["O", 0.9942, 0.1001, 0.8036], ["O", 0.6006, 0.8333, 0.8357], ["Mg", 0.4612, 0.2578, 0.6872], ["O", 0.5141, 0.9725, 0.7069], ["O", 0.7295, 0.7944, 0.9095], ["O", 0.9737, 0.6151, 0.5457], ["Mg", 0.0916, 0.6072, 0.9211], ["O", 0.6539, 0.6466, 0.5549], ["Mg", 0.6726, 0.5525, 0.5019], ["Mg", 0.7835, 0.8385, 0.7424], ["Mg", 0.3441, 0.9597, 0.8288], ["Si", 0.5204, 0.7614, 0.7997], ["Mg", 0.3123, 0.854, 0.9266], ["Mg", 0.1336, 0.349, 0.8758], ["Mg", 0.6989, 0.6022, 0.7654], ["Mg", 0.2553, 0.7243, 0.6646], ["O", 0.7592, 0.4346, 0.5331], ["Si", 0.1127, 0.0948, 0.8341], ["O", 0.1915, 0.802, 0.716], ["O", 0.811, 0.7159, 0.7896], ["O", 0.2379, 0.5356, 0.9505], ["O", 0.7863, 0.3023, 0.8755], ["Mg", 0.4983, 0.4558, 0.7746], ["O", 0.4284, 0.5783, 0.5777], ["Mg", 0.049, 0.9936, 0.5272]]}, "structure_after_r2scan": {"lattice_angstrom": [[10.88, 0.0, 0.0], [0.0, 10.88, 0.0], [0.0, 0.0, 31.777]], "sites_fractional": [["Si", 0.9833, 0.9777, 0.4237], ["Si", 0.2635, 0.2738, 0.428], ["Si", 0.0325, 0.5193, 0.4274], ["Si", 0.2461, 0.7197, 0.428], ["Si", 0.5159, 0.041, 0.4318], ["Si", 0.7469, 0.2189, 0.4253], ["Si", 0.4768, 0.4757, 0.4282], ["Si", 0.7797, 0.7694, 0.4322], ["Si", 0.1241, 0.3737, 0.3836], ["Si", 0.3764, 0.1334, 0.3854], ["Si", 0.1364, 0.871, 0.3873], ["Si", 0.3795, 0.6168, 0.383], ["Si", 0.6317, 0.3723, 0.3888], ["Si", 0.8738, 0.1118, 0.3798], ["Si", 0.621, 0.8757, 0.3931], ["Si", 0.8777, 0.6243, 0.3881], ["Si", 0.9979, 0.2477, 0.3417], ["Si", 0.253, 0.0017, 0.3435], ["Si", 0.0041, 0.7494, 0.3436], ["Si", 0.2492, 0.4982, 0.3408], ["Si", 0.5033, 0.2548, 0.3426], ["Si", 0.7405, 0.9902, 0.3419], ["Si", 0.5032, 0.7527, 0.3443], ["Si", 0.7511, 0.5007, 0.3443], ["Si", 0.125, 0.125, 0.2996], ["Si", 0.375, 0.375, 0.2996], ["Si", 0.125, 0.625, 0.2996], ["Si", 0.375, 0.875, 0.2996], ["Si", 0.625, 0.125, 0.2996], ["Si", 0.875, 0.375, 0.2996], ["Si", 0.625, 0.625, 0.2996], ["Si", 0.875, 0.875, 0.2996], ["Si", 0.0, 0.0, 0.2568], ["Si", 0.25, 0.25, 0.2568], ["Si", 0.0, 0.5, 0.2568], ["Si", 0.25, 0.75, 0.2568], ["Si", 0.5, 0.0, 0.2568], ["Si", 0.75, 0.25, 0.2568], ["Si", 0.5, 0.5, 0.2568], ["Si", 0.75, 0.75, 0.2568], ["Si", 0.125, 0.375, 0.214], ["Si", 0.375, 0.125, 0.214], ["Si", 0.125, 0.875, 0.214], ["Si", 0.375, 0.625, 0.214], ["Si", 0.625, 0.375, 0.214], ["Si", 0.875, 0.125, 0.214], ["Si", 0.625, 0.875, 0.214], ["Si", 0.875, 0.625, 0.214], ["Si", 0.0, 0.25, 0.1712], ["Si", 0.25, 0.0, 0.1712], ["Si", 0.0, 0.75, 0.1712], ["Si", 0.25, 0.5, 0.1712], ["Si", 0.5, 0.25, 0.1712], ["Si", 0.75, 0.0, 0.1712], ["Si", 0.5, 0.75, 0.1712], ["Si", 0.75, 0.5, 0.1712], ["Si", 0.125, 0.125, 0.1284], ["Si", 0.375, 0.375, 0.1284], ["Si", 0.125, 0.625, 0.1284], ["Si", 0.375, 0.875, 0.1284], ["Si", 0.625, 0.125, 0.1284], ["Si", 0.875, 0.375, 0.1284], ["Si", 0.625, 0.625, 0.1284], ["Si", 0.875, 0.875, 0.1284], ["Si", 0.0047, 0.9949, 0.0849], ["Si", 0.2464, 0.2544, 0.0851], ["Si", 0.0, 0.5021, 0.0845], ["Si", 0.2497, 0.7489, 0.0831], ["Si", 0.4973, 0.0031, 0.0848], ["Si", 0.7472, 0.2528, 0.086], ["Si", 0.4989, 0.4995, 0.0851], ["Si", 0.745, 0.7548, 0.0871], ["Si", 0.1266, 0.3819, 0.0391], ["Si", 0.3731, 0.1318, 0.0421], ["Si", 0.1231, 0.8659, 0.0366], ["Si", 0.3788, 0.6254, 0.0405], ["Si", 0.6207, 0.3719, 0.0412], ["Si", 0.8747, 0.1264, 0.0467], ["Si", 0.6224, 0.8784, 0.0425], ["Si", 0.8661, 0.6276, 0.0453], ["Si", 0.0111, 0.2316, 0.0034], ["Si", 0.2305, 0.0263, 0.0004], ["Si", 0.9573, 0.7635, 0.9974], ["Si", 0.2764, 0.4848, 0.9959], ["Si", 0.4802, 0.2683, 0.997], ["Si", 0.7673, 0.9917, 0.0038], ["Si", 0.5215, 0.7362, 0.9985], ["Si", 0.7249, 0.5217, 0.0025], ["Si", 0.1032, 0.4566, 0.7788], ["O", 0.6132, 0.2406, 0.6487], ["O", 0.4882, 0.0147, 0.7884], ["Si", 0.0193, 0.3421, 0.5969], ["Si", 0.5638, 0.6253, 0.591], ["Mg", 0.3081, 0.1306, 0.5105], ["O", 0.1985, 0.7284, 0.6023], ["O", 0.2498, 0.1276, 0.8143], ["O", 0.2127, 0.0102, 0.6275], ["O", 0.1159, 0.4386, 0.6176], ["O", 0.6335, 0.1312, 0.444], ["O", 0.3691, 0.3761, 0.4408], ["Mg", 0.2511, 0.5504, 0.5929], ["Mg", 0.5297, 0.171, 0.5852], ["O", 0.391, 0.3877, 0.9809], ["Si", 0.0668, 0.8551, 0.879], ["Mg", 0.181, 0.3845, 0.6735], ["O", 0.46, 0.8013, 0.9579], ["O", 0.2131, 0.9769, 0.5296], ["O", 0.5919, 0.7507, 0.7522], ["O", 0.5095, 0.5375, 0.4738], ["Si", 0.551, 0.8882, 0.5838], ["Mg", 0.4028, 0.1178, 0.9131], ["O", 0.113, 0.121, 0.9929], ["Mg", 0.2605, 0.8968, 0.5831], ["Si", 0.0635, 0.4948, 0.5228], ["O", 0.0213, 0.4556, 0.4745], ["O", 0.7851, 0.4773, 0.9578], ["O", 0.2768, 0.5344, 0.6671], ["Mg", 0.79, 0.7691, 0.5377], ["O", 0.002, 0.9498, 0.9115], ["O", 0.1676, 0.7666, 0.9015], ["O", 0.6807, 0.8985, 0.5591], ["O", 0.4277, 0.869, 0.5563], ["O", 0.7576, 0.5128, 0.7069], ["Mg", 0.0187, 0.7257, 0.5871], ["Mg", 0.2441, 0.1792, 0.604], ["O", 0.1492, 0.9457, 0.8463], ["O", 0.4946, 0.632, 0.8956], ["O", 0.9346, 0.8782, 0.5618], ["O", 0.9685, 0.7793, 0.8508], ["O", 0.8579, 0.6799, 0.6116], ["Mg", 0.0128, 0.2208, 0.4851], ["Mg", 0.6655, 0.1595, 0.9128], ["Mg", 0.5491, 0.8111, 0.8995], ["O", 0.2651, 0.0169, 0.9495], ["Si", 0.7287, 0.1455, 0.7526], ["Mg", 0.7808, 0.6413, 0.929], ["Mg", 0.3686, 0.5881, 0.5109], ["O", 0.6937, 0.1767, 0.5644], ["O", 0.1193, 0.608, 0.7771], ["Si", 0.5756, 0.5586, 0.8618], ["O", 0.4388, 0.3049, 0.7904], ["Si", 0.0679, 0.8789, 0.703], ["O", 0.0706, 0.1739, 0.8725], ["O", 0.5931, 0.1704, 0.7313], ["O", 0.6371, 0.5396, 0.6254], ["O", 0.7369, 0.7994, 0.6816], ["O", 0.5329, 0.1684, 0.8678], ["Mg", 0.2512, 0.0813, 0.6823], ["Mg", 0.8618, 0.1518, 0.8445], ["O", 0.8649, 0.8818, 0.9868], ["O", 0.9714, 0.2492, 0.9541], ["Mg", 0.9888, 0.7272, 0.7901], ["O", 0.4322, 0.0234, 0.4741], ["Mg", 0.7753, 0.2233, 0.6157], ["O", 0.5564, 0.7635, 0.6144], ["O", 0.839, 0.2257, 0.7322], ["O", 0.1459, 0.3787, 0.7362], ["Mg", 0.7875, 0.2631, 0.5222], ["Mg", 0.8303, 0.3956, 0.7476], ["O", 0.732, 0.0542, 0.9594], ["Mg", 0.636, 0.3013, 0.8316], ["O", 0.9605, 0.687, 0.9531], ["O", 0.3763, 0.793, 0.7971], ["Si", 0.4832, 0.0635, 0.7413], ["O", 0.8831, 0.8762, 0.442], ["O", 0.5254, 0.4189, 0.8659], ["O", 0.06, 0.2067, 0.6129], ["O", 0.5395, 0.6093, 0.8129], ["O", 0.9553, 0.4397, 0.789], ["O", 0.1297, 0.6292, 0.4381], ["O", 0.1842, 0.3876, 0.815], ["O", 0.4167, 0.9425, 0.8842], ["Mg", 0.6471, 0.0518, 0.6624], ["O", 0.0035, 0.4696, 0.8887], ["Mg", 0.8379, 0.8544, 0.6321], ["Mg", 0.392, 0.4485, 0.9166], ["Mg", 0.8046, 0.0308, 0.5629], ["O", 0.3664, 0.5594, 0.7477], ["O", 0.0368, 0.0472, 0.4639], ["Mg", 0.3988, 0.2767, 0.8468], ["O", 0.7498, 0.7108, 0.4779], ["O", 0.8231, 0.0453, 0.6315], ["O", 0.4908, 0.434, 0.6981], ["O", 0.839, 0.2586, 0.4624], ["O", 0.6324, 0.6351, 0.9836], ["Mg", 0.8586, 0.4591, 0.8422], ["Mg", 0.647, 0.4149, 0.6682], ["O", 0.2032, 0.2301, 0.4723], ["O", 0.0369, 0.3586, 0.5453], ["O", 0.8771, 0.3713, 0.6104], ["O", 0.9784, 0.8545, 0.7433], ["Mg", 0.6108, 0.0279, 0.8363], ["O", 0.7266, 0.5758, 0.8671], ["Mg", 0.8208, 0.9388, 0.9202], ["O", 0.2921, 0.2478, 0.6593], ["O", 0.718, 0.1607, 0.8027], ["Mg", 0.7685, 0.6322, 0.6606], ["O", 0.3151, 0.7371, 0.4736], ["O", 0.2074, 0.5277, 0.5306], ["Mg", 0.0239, 0.0384, 0.6339], ["O", 0.4311, 0.6882, 0.6823], ["O", 0.7742, 0.0082, 0.7418], ["Mg", 0.8844, 0.3707, 0.9222], ["O", 0.3581, 0.1372, 0.7286], ["O", 0.9265, 0.1333, 0.5335], ["Mg", 0.5591, 0.8021, 0.6912], ["Mg", 0.2747, 0.2653, 0.771], ["Mg", 0.0782, 0.1048, 0.9299], ["O", 0.0059, 0.8591, 0.6572], ["O", 0.369, 0.1945, 0.5627], ["Mg", 0.2652, 0.7011, 0.7596], ["Mg", 0.7757, 0.7629, 0.8466], ["Mg", 0.9528, 0.0676, 0.7442], ["O", 0.5211, 0.2037, 0.9533], ["O", 0.7571, 0.0381, 0.8744], ["Mg", 0.8148, 0.5241, 0.5755], ["O", 0.3012, 0.2977, 0.8968], ["Si", 0.3954, 0.5513, 0.6979], ["O", 0.6889, 0.4299, 0.7872], ["O", 0.0861, 0.0325, 0.7041], ["O", 0.5392, 0.006, 0.6148], ["Mg", 0.3511, 0.8882, 0.5016], ["O", 0.9965, 0.0966, 0.8023], ["O", 0.6025, 0.832, 0.8329], ["Mg", 0.4544, 0.2588, 0.6848], ["O", 0.515, 0.9723, 0.7023], ["O", 0.7288, 0.7944, 0.9068], ["O", 0.9761, 0.5975, 0.544], ["Mg", 0.0912, 0.6058, 0.9202], ["O", 0.6598, 0.6433, 0.5526], ["Mg", 0.6731, 0.5537, 0.4985], ["Mg", 0.7859, 0.8327, 0.7404], ["Mg", 0.3473, 0.9578, 0.8263], ["Si", 0.5218, 0.7585, 0.7975], ["Mg", 0.3132, 0.8537, 0.9253], ["Mg", 0.1385, 0.3481, 0.8731], ["Mg", 0.7029, 0.5978, 0.7621], ["Mg", 0.261, 0.7232, 0.6592], ["O", 0.7596, 0.4318, 0.5276], ["Si", 0.116, 0.0908, 0.8323], ["O", 0.1962, 0.8036, 0.71], ["O", 0.8144, 0.7112, 0.7872], ["O", 0.2381, 0.5318, 0.9486], ["O", 0.7936, 0.3045, 0.8722], ["Mg", 0.4983, 0.4549, 0.7727], ["O", 0.4303, 0.5785, 0.5739], ["Mg", 0.0333, 0.988, 0.5227]]}, "definitions": "The barrier for holes is the channel's valence edge less the insulator's, and that for electrons is the insulator's conduction edge less the channel's. By our own rule, the glass's valence edge passes over one filled level for every 20 anions, which in oxides usually puts it 0.2 to 0.7 eV under the highest, and with nitrogen can put it further. Its conduction edge passes over up to as many empty levels that are spread over fewer than ten atoms.", "run_times": ["r²SCAN and HSE06 on the channel's crystal in our DFT code (8 atoms): 26 s on 16 vCPUs (Intel Xeon).", "melt, quench and vibrations of the glass with PET-MAD, 6 runs (132 atoms): 2,830 to 3,625 s each on 4 vCPUs (AMD EPYC).", "r²SCAN relaxation of the glass in our DFT code, 6 runs (132 atoms): 139 to 285 s each on 16 vCPUs (AMD EPYC, Intel Xeon).", "levels of the glass in our DFT code, once with HSE06 and twice with dielectric-dependent PBE0, 6 runs (132 atoms): 309 to 537 s each on 16 vCPUs (AMD EPYC, Intel Xeon).", "melt and quench of the insulator on the channel with PET-MAD, 9 runs (247 atoms): 826 to 21,298 s each on 16 vCPUs (AMD EPYC, Intel Xeon).", "r²SCAN relaxation of the stack in our DFT code, 9 runs (247 atoms): 110 to 315 s each on 16 vCPUs (AMD EPYC, Intel Xeon).", "melt and quench of the insulator on the channel with PET-MAD, with no result as it passed its time limit: 21,604 s on 16 vCPUs (AMD EPYC)."]}